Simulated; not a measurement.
{"material": "amorphous Ge₂₇Ga₁₄Si₁₃Te₄₆", "nominal_atomic_percent": {"Ga": 14.0, "Ge": 27.0, "Si": 13.0, "Te": 46.0}, "how_its_cells_were_made": "A learned potential (a NEP) cooled 6 melts of about 100 atoms (starting temperature 1200 K) at 0.7 K/ps, under 0.3 GPa, and another, PET-MAD, annealed them. VASP, in r²SCAN+rVV10 without spin, then relaxed each glass's atoms and volume at 0 K. The melts were cooled under a load, which was chosen to bring six trial glasses near their measured densities. So fast a quench leaves more disorder than a real glass has, and the composition may really crystallise or unmix.", "cell": "Number 4 of 6. One cell's values scatter about the glass's.", "atoms_in_the_cell": {"Ga": 14, "Ge": 27, "Si": 13, "Te": 46}, "structure": {"method": "A learned potential's quench, last relaxed in r²SCAN+rVV10 by our DFT code.", "cubic_cell_side_angstrom": 14.476, "positions_angstrom": {"Ga": [[3.44, 0.71, 11.19], [5.24, 0.46, 3.83], [7.87, 8.47, 3.31], [14.2, 3.75, 12.04], [9.9, 5.91, 4.19], [1.39, 4.93, 13.26], [4.48, 9.12, 14.34], [12.23, 8.41, 2.04], [3.25, 3.4, 13.56], [2.54, 3.23, 5.15], [10.56, 5.14, 10.39], [2.63, 8.9, 6.49], [9.15, 14.28, 4.59], [9.63, 8.75, 9.67]], "Ge": [[7.3, 5.6, 13.33], [6.28, 13.63, 12.71], [8.12, 5.02, 10.97], [12.87, 14.19, 9.18], [12.52, 10.43, 8.53], [2.82, 6.12, 1.91], [13.95, 5.56, 4.35], [4.82, 1.42, 8.33], [13.92, 7.51, 11.13], [13.48, 9.29, 12.69], [14.15, 8.62, 0.54], [5.5, 9.0, 3.8], [2.97, 5.12, 9.47], [0.09, 1.66, 8.38], [7.73, 7.32, 10.18], [11.31, 13.7, 7.24], [13.44, 8.13, 8.8], [6.99, 1.94, 0.92], [0.64, 6.3, 0.65], [7.27, 3.68, 8.93], [10.8, 11.23, 6.95], [3.89, 8.31, 2.08], [5.16, 0.22, 0.21], [13.07, 4.56, 6.53], [12.57, 11.9, 3.93], [4.21, 11.09, 3.89], [6.86, 4.42, 1.03]], "Si": [[4.44, 4.65, 0.75], [6.49, 9.54, 13.05], [10.44, 10.63, 4.56], [0.08, 11.65, 5.32], [12.02, 11.47, 10.66], [1.06, 9.57, 4.77], [13.56, 5.06, 2.02], [2.34, 9.95, 2.89], [9.4, 2.97, 7.69], [12.19, 1.77, 14.33], [8.92, 1.35, 14.08], [1.04, 10.54, 1.08], [3.6, 12.26, 5.86]], "Te": [[9.35, 8.19, 5.51], [11.18, 5.97, 1.8], [3.46, 2.17, 2.97], [13.79, 2.53, 1.73], [9.96, 9.78, 2.02], [4.46, 3.2, 11.12], [13.55, 1.24, 12.28], [2.66, 10.95, 13.63], [1.66, 13.55, 4.81], [4.28, 3.66, 7.0], [3.5, 10.93, 7.93], [7.41, 6.12, 7.84], [0.45, 4.05, 9.47], [11.13, 6.87, 8.37], [10.73, 14.22, 0.42], [12.3, 5.78, 12.28], [4.84, 13.01, 10.69], [4.75, 6.39, 13.24], [1.93, 6.89, 11.54], [5.42, 13.98, 6.28], [13.7, 12.33, 1.49], [14.26, 11.67, 11.85], [5.24, 12.87, 2.21], [2.11, 5.81, 4.46], [7.62, 1.71, 3.53], [2.31, 0.26, 8.81], [0.08, 2.36, 5.75], [4.89, 7.65, 5.94], [10.69, 3.65, 5.36], [7.4, 5.76, 3.31], [13.3, 8.2, 4.59], [10.5, 13.41, 10.48], [2.69, 0.76, 13.77], [8.21, 11.89, 4.4], [8.92, 0.44, 7.28], [8.58, 10.63, 8.18], [10.33, 3.42, 13.84], [8.34, 7.95, 13.81], [11.81, 14.41, 4.52], [7.87, 11.65, 13.39], [7.91, 1.03, 11.81], [1.15, 7.07, 7.72], [11.25, 2.79, 9.38], [5.77, 9.01, 10.64], [14.48, 11.99, 7.87], [10.85, 9.71, 12.06]]}}, "density": {"method": "The volume that VASP's r²SCAN+rVV10 gave after the learned potential's quench.", "known_error": "It was about 4% under the measured density in 32 chalcogenide glasses and films.", "g_per_cm3": 5.02}, "thermal_conductivity": {"method": "Calculated by the harmonic theory of Allen and Feldman, in r²SCAN+rVV10 without spin, by our plane-wave PAW DFT code. That relaxed the cell's atoms again at its volume, to 0.003 eV/Å, and found its force constants by perturbation theory, at 420 eV and Γ. They were interpolated to 4×4×4 wavevectors. The long-ranged forces of the Born charges are left out in this cell, where the filled and empty levels at that k-point, which may be a defect's, lie within 0.5 eV, and the levels there are smeared by 0.05 eV. A mode's diffusivity sums its couplings to the others by the heat flux, and we gave that sum's delta function a Gaussian's standard deviation of 0.39 meV, which is four spacings of the lower half of the modes. The modes have Bose–Einstein statistics, and the structure is frozen at every temperature. Anharmonicity, the long free paths of sound waves, any electrons' heat and a film's interfaces are left out.", "known_error": "It usually reads low, and it failed its check on changes. For about 35 chalcogenide glasses and films at room temperature, it gave a median of about 0.75 of the measured value, and 0.6 to 1.15 for eight in ten. Most bulk selenides read about 0.7, as did Ge₂Sb₂Te₅, the best-measured film, while one laboratory's films and two Te-rich glasses mostly read high. It followed the changes among bulk Ge–Ga–Se glasses, but among like tellurides it did worse than assuming none. Other temperatures are unchecked, and many such glasses soften or crystallise below 600 K.", "at_300_k_w_per_m_k": 0.154, "along_x_y_and_z_at_300_k_w_per_m_k": [0.163, 0.152, 0.149], "by_temperature_w_per_m_k": {"100 K": 0.141, "150 K": 0.149, "200 K": 0.152, "250 K": 0.154, "300 K": 0.154, "400 K": 0.155, "500 K": 0.156, "600 K": 0.156}}, "run_times": ["r²SCAN+rVV10 relaxation, perturbation theory and Allen–Feldman sums in our DFT code (100 atoms): 2,859 s on 16 vCPUs (AMD EPYC)."]}